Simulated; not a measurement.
{"formula": "Ca2RhAl3", "space_group": "R-3m", "property": "relaxed structure and formation energy", "method": {"name": "r²SCAN", "program": "dft", "known_error": "On alloys and other crystals with few anions or none in our tests, it missed measured formation enthalpies by 0.05 eV per atom and volumes by 1.5% on average. Its competing phases and elements may have used any of our builds. Put on one zero, their energies agreed within 0.13 meV per atom in nine of ten, but about one magnetic run in fifty ended in another state."}, "notes": ["A learned potential took the relaxation's first steps, and DFT finished it. No distortion of lower symmetry was looked for, except any that an order of spins or orbitals brings, so the crystal may be unstable against one.", "The hull is built from a list of measured and predicted phases of these elements, in the same method. Most of those were relaxed by a learned potential and then loosely by DFT, which in a few left the potential's cell as it was.", "In our tests the cohesive energies of 22 transition metals missed by 0.4 eV per atom on average, and a compound carries its elements' errors in proportion.", "The states at the Fermi level are averaged over about 0.1 eV.", "The formation energy is relative to fcc Ca, fcc Rh and fcc Al."], "structure": {"cell": {"a": 5.51, "c": 13.408}, "sites": [["Ca", "6c", 0, 0, 0.3728], ["Rh", "3a", 0, 0, 0], ["Al", "9d", 0.5, 0, 0.5]], "relaxed_in": "r²SCAN", "before_relaxation": {"source": "a calculated one from the Alexandria database", "space_group": "R-3m", "cell": {"a": 5.543, "c": 13.427}, "sites": [["Ca", "6c", 0, 0, 0.3729], ["Rh", "3a", 0, 0, 0], ["Al", "9d", 0.5, 0, 0.5]]}}, "values": {"formation_energy_eV_per_atom": -0.55, "energy_above_hull_meV_per_atom": 59, "cohesive_energy_eV_per_atom": 3.95, "band_gap_eV": 0.0, "states_at_fermi_level_per_eV_per_atom": 0.45, "unenhanced_sommerfeld_coefficient_mJ_per_K2_per_mol_of_atoms": 1.05, "density_g_per_cm3": 3.73, "volume_Å3_per_atom": 19.58, "magnetic_order": "none", "dimensions_of_bonding": 3, "is_polar": false, "nearest_neighbours_Å": {"Rh–Al": 2.74, "Ca–Al": 3.19}, "neighbours": {"Ca": "9 Al (3 at 3.19 and 6 at 3.24 Å), 3 Rh at 3.22 Å and 4 Ca (3 at 3.35 and 1 at 3.41 Å)", "Rh": "6 Al at 2.74 Å and 6 Ca at 3.22 Å [icosahedron]", "Al": "2 Rh at 2.74 Å, 4 Al at 2.75 Å and 6 Ca (2 at 3.19 and 4 at 3.24 Å) [icosahedron]"}, "lowest_mixture_of_other_formulas": [{"formula": "Ca3Rh4Al12", "space_group": "P6_3/mmc", "share_of_atoms": 0.576, "formation_energy_eV_per_atom": -0.768}, {"formula": "Ca8Al3", "space_group": "P-1", "share_of_atoms": 0.333, "formation_energy_eV_per_atom": -0.185, "structure_is_from": "the Materials Project"}, {"formula": "RhAl", "space_group": "Pm-3m", "share_of_atoms": 0.091, "formation_energy_eV_per_atom": -1.167, "structure_is_from": "the Materials Project"}], "energy_above_that_mixture_meV_per_atom": 59}, "notes_on_the_results": {"notes": ["Another structure of this formula, one from OQMD in space group P6_3/mmc, lies 59 meV per atom below the crystal. That structure has a formation energy of −0.609 eV per atom and 19.7 Å³ per atom, and is listed with 12 atoms in its primitive cell. On its own mesh of k-points, that structure's gap is zero in r²SCAN.", "No lower state came from starting with parallel or opposed spins."]}, "run_times": {"relaxation_and_ground_state": ["The learned potential PET-MAD, first guess at the structure, which DFT may not use (6 atoms): 11 s on 4 vCPUs (AMD EPYC).", "r²SCAN single point, 8 runs: from 8 s (6 atoms, 80 k-points, spin-polarised) to 17 s (12 atoms, 200 k-points, spin-polarised, light settings) on 4 vCPUs (Intel Xeon), summing to 85 s.", "r²SCAN single point, 2 runs (12 atoms, spin-polarised, light settings): 10 s (216 k-points) and 12 s (200 k-points) on 16 vCPUs (AMD EPYC).", "r²SCAN relaxation (6 atoms, 7×7×7 k-mesh, 5 steps): 15 s on 4 vCPUs (Intel Xeon).", "r²SCAN single point with band energies (6 atoms, 7×7×7 k-mesh, bands at 189 k-points): 10 s on 4 vCPUs (Intel Xeon).", "Together these used 14 vCPU-minutes."]}}